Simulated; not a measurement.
{"formula": "Fe5Ni2Pt", "space_group": "I4/mmm", "property": "magnetocrystalline anisotropy and orbital moments", "method": {"name": "r²SCAN with spin–orbit coupling, in the projected form, by second variation, summed by tetrahedra, without the spins' canting", "program": "dft", "known_error": "On 20 ferromagnetic metals in our tests, given their measured structures and orders, it had the measured easy direction for 16 and the anisotropy constant within a factor of two for 10, but another order can reverse its sign. r²SCAN has no unique form for spins that can tilt. On 60 random magnets with small cells, in the DFT code but with smearing, older PAW data and coarser k-meshes, the spin–orbit part in its multicollinear form, which we trust less, differed from the projected form's by a median of 21%, and had the other sign for 6."}, "notes": ["The anisotropy field is 2K/M, the magnetic hardness is √(K/μ₀M²), and the bound on the energy product is for a coercivity as large as that field.", "With so heavy an element, second variation can be a third off a self-consistent result.", "The anisotropy is for 0 K, and includes the dipolar energy. We haven't tested the orbital moments against measurements.", "An element's sites are numbered as they come in the structure.", "The remaining notes are on the crystal's structure and ground state.", "r²SCAN puts the magnetic metals Cr, Fe and Co too low in energy beside many of their compounds, so one that has been made can seem unstable, most of all where that element is among its competing phases.", "r²SCAN can give a metal moments that are too large, or that the real one lacks, and can choose the wrong order."], "structure": {"cell": {"a": 3.597, "c": 15.031}, "sites": [["Fe", "2a", 0, 0, 0], ["Fe", "8g", 0, 0.5, 0.1344], ["Ni", "4e", 0, 0, 0.2505], ["Pt", "2b", 0, 0, 0.5]], "relaxed_in": "r²SCAN", "starting_structure": "a calculated one from the Alexandria database"}, "values": {"anisotropy_constant_MJ_per_m3": 0.95, "anisotropy_energy_meV_per_magnetic_atom": 0.082, "easy_axis": "c", "direction_is_clear_of_the_k_point_error": true, "anisotropy_field_T": 1.2, "magnetic_hardness_parameter": 0.55, "bound_on_the_energy_product_kJ_per_m3": 772, "spin_magnetisation_T": 1.97, "orbital_moments_μB": {"spins along c": {"Fe1": 0.085, "Fe2": 0.063, "Ni": 0.043, "Pt": 0.105}, "spins along a": {"Fe1": 0.085, "Fe2": 0.064, "Ni": 0.045, "Pt": 0.114}}}, "ground_state": {"method": "r²SCAN", "program": "dft", "energy_above_hull_meV_per_atom": 29, "magnetic_order": "ferromagnetic"}, "notes_on_the_results": {"notes": ["Spin–orbit coupling is added to the collinear state by second variation. In r²SCAN the spin moments within atomic spheres are Fe1 3.16, Fe2 2.99, Ni 0.81, Pt 0.46 μB. The magnetic atoms are taken to be those of Fe1, Fe2 and Ni.", "The easy axis is c. Spins at right angles to it, along a, cost 0.082 meV per magnetic atom more, so K = 0.95 MJ/m³, to within about 0.08 from the k-points and how they are summed.", "In meV per magnetic atom, the energy along a less that along c is made of +0.092 from spin–orbit coupling in second variation with smearing, +0.001 from removing the smearing and −0.011 from the dipolar fields between the atoms (without a sample's shape). Half the change in each element's spin–orbit energy is Fe +0.025, Ni +0.010, Pt +0.048. That splits what two elements cause together equally between them, and would add up to the first part if second order were exact.", "Orbital moments are means over a site's atoms, projected on orthogonalised (Löwdin) atomic orbitals, in second variation, and positive where parallel to the atom's spin.", "The dipolar part is summed over the spin density of the run without spin–orbit coupling. It leaves out each atom's field on itself, taking an atom to be all the points that lie nearest to it.", "In its projected form, r²SCAN sees the spin density only along the direction that is being tested, so a tilt of the spins away from that direction has no exchange field. Symmetry lets the spins cant when they lie along some of these directions. The projected form leaves out the energy of that canting, which can exceed the whole anisotropy, and reverse its sign.", "The finest k-mesh has 13,824 points. The directions' energies are summed on it by tetrahedra, which have no smearing but converge more slowly with the k-mesh. The density, the spin and orbital moments and the elements' shares have a Gaussian smearing of 0.1 eV. The PAW data and the cutoff, of 627 eV, are the defaults of the DFT code."]}, "run_times": {"this_property": ["r²SCAN single point (8 atoms, 512 k-points, spin-polarised): 30 s on 4 vCPUs (Intel Xeon).", "NumPy and SciPy, dipolar sum over the spin density: 5 s on 4 vCPUs (Intel Xeon).", "r²SCAN single point with force-theorem magnetic anisotropy, continued from the converged state, 3 runs (8 atoms, 512 k-points, spin-polarised): from 82 s to 9.1 min (13,824-point k-mesh for the non-self-consistent bands) on 4 vCPUs (Intel Xeon), summing to 14 min.", "Together these used 57 vCPU-minutes."]}}